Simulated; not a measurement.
{"formula": "BaSe", "space_group": "Fm-3m", "property": "the optical frequencies, with the atoms that move in each", "method": {"name": "lattice dynamics at Γ, starting from the crystal as relaxed in vdW-DF-cx", "program": "VASP 6.6.1", "run_in": "vdW-DF-cx", "as_run": ["VASP calculated the vibrations at Γ from displacements in vdW-DF-cx, for the relaxed crystal."], "in_general": "The harmonic frequencies at the zone centre of the primitive cell are calculated in the ground state's own method and magnetic order, for a metal or an insulator. They leave out the longitudinal shift, anharmonicity and the rest of the zone, so they can't show that a crystal is stable. Against 15 or more crystals' measurements, r²SCAN's and HSE06's highest frequency was typically 2 or 3% off, more if soft. Our DFT code gives the force constants, or VASP the forces on displaced atoms, from which our own scripts take them. The scripts impose the crystal's symmetry and the acoustic sum rule, and find the modes."}, "notes": ["VASP calculated the vibrations at Γ from displacements in vdW-DF-cx, for the relaxed crystal."], "values": {"lowest_optical_vibration_at_Γ_in_cm⁻¹": 110, "highest_vibration_at_Γ_without_the_longitudinal_shift_in_cm⁻¹": 110}, "structure": {"cell": {"a": 6.565}, "sites": [["Ba", "4a", 0, 0, 0], ["Se", "4b", 0.5, 0.5, 0.5]], "relaxed_in": "vdW-DF-cx", "starting_structure": "a measured one from the Crystallography Open Database"}, "notes_on_the_results": {"notes": ["Optical vibrations at Γ in cm⁻¹: 110 (×3). Its kinetic energy is 63% Se and 37% Ba. In a polar crystal these are the transverse frequencies.", "Each element's frequency in cm⁻¹, if one of its atoms moved in every primitive cell, all in step, with the other atoms held, as a root mean square over sites and directions: Ba 66 and Se 88. The root mean square of all the frequencies at Γ, with the three acoustic ones as zero, is 78 cm⁻¹."]}, "run_times": {"this_calculation": ["VASP, vdW-DF-cx forces in one displaced cell for Γ phonons, 2 runs (2 atoms, 6×6×6 k-mesh): 24 to 36 s each on 16 vCPUs (AMD EPYC)."]}}